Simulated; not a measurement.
{"formula": "TlSbH2F8", "space_group": "C2/m", "property": "refractive index and optical absorption", "method": {"name": "r²SCAN+rVV10 by independent particles, moved to HSE06's gap, without excitons, local fields, phonons or spin–orbit coupling", "program": "dft", "known_error": "In our tests on 54 crystals with direct gaps over 1.2 eV, it missed the refractive index measured below the gap by 3% on average, while Abbe numbers were about a quarter too high, and absorption near the edge was often only half the measured."}, "notes": ["If p, d or f levels of Tl and Sb form a band edge, spin–orbit coupling mixes them, which can shrink the spread between polarisations.", "The onsets rest on HSE06's gap, which is too narrow in such halides, and leave out excitons, which lower a real edge and so take back part of that error. In our tests on five, that gap lay from 1.5 eV under the measured edge of absorption to 0.3 above it.", "In our tests on five halides of Tl or Pb, HSE06's gap with the coupling was 0.4 to 1.0 eV narrower than the measured one.", "Coordinates of k are in the reciprocal axes of the conventional cell.", "The remaining notes are on the crystal's structure and ground state.", "Without spin–orbit coupling, the gap in r²SCAN+rVV10 of a halide of Tl or Pb is typically about 10% too narrow."], "caution": "The crystal's structure or ground state is in some doubt; see the notes after the results.", "values": {"refractive_index_at_long_wavelengths": 1.51, "electronic_permittivity": 2.28, "refractive_index_at_589_nm": 1.52, "refractive_index_at_589_nm_by_polarisation": {"along b": 1.5, "at 4° from a": 1.51, "nearly perpendicular to the ab plane": 1.55}, "birefringence_at_long_wavelengths": 0.047, "birefringence_at_589_nm": 0.05, "abbe_number": 50, "onset_of_direct_absorption_at_1_per_μm_eV": 6.0, "onset_above_band_gap_eV": 0.45, "onset_of_direct_absorption_at_10_per_μm_eV": 6.2, "direct_absorption_at_589_nm_per_μm": 0, "efficiency_of_an_ideal_solar_cell_0.5_μm_thick_by_direct_absorption_percent": 0.0}, "structure": {"cell": {"a": 8.322, "b": 5.456, "c": 7.797, "beta": 101.18}, "sites": [["Tl", "2a", 0, 0, 0], ["Sb", "2c", 0, 0, 0.5], ["H", "4i", 0.3268, 0, 0.7628], ["F", "4i", 0.2323, 0, 0.5392], ["F", "4i", 0.3272, 0, 0.8842], ["F", "8j", 0.0102, 0.2399, 0.6773]], "relaxed_in": "r²SCAN+rVV10", "starting_structure": "a calculated one from the Alexandria database"}, "ground_state": {"method": "r²SCAN+rVV10", "program": "dft", "energy_above_hull_meV_per_atom": 43, "magnetic_order": "none"}, "notes_on_the_results": {"notes": ["Every transition is moved up by 0.81 eV, which makes the least direct gap 6.00 eV, as in HSE06. The band gap in HSE06 is 5.54 eV, and without phonons nothing is absorbed between the two.", "The transition across r²SCAN+rVV10's least direct gap, at the zone-boundary point k = (0, 0, 0.5), is allowed: its Kane energy 2|p|²/m is 2.10 eV, as a mean over polarisations.", "Some polarisation reaches 1 per μm at 6.00 eV, and at 6.35 eV all of them do, a spread of 0.35 eV. The first polarisation lies nearly perpendicular to the ab plane and the last perpendicular to the bc plane, 85° apart.", "Up to 13 eV, the mean ε₂, smoothed by 0.1 eV, has 5 peaks, of which the lowest in energy and the most prominent are 0.88 at 6.4 eV, 2.4 at 8.6 eV, 3.3 at 9.3 eV and 2.6 at 11.2 eV.", "The remaining notes are on the crystal's structure and ground state.", "The crystal's relaxation began in space group P-1 with 12 atoms in the primitive cell, and ended within 0.03 Å of the higher symmetry of space group C2/m.", "The crystal's strongest bonds, judged by their lengths, formed layers before its relaxation, and now form a three-dimensional network."]}, "run_times": {"this_property": ["HSE06 single point with band energies (12 atoms, 32 k-points, bands at 1 k-point): 20 s on 16 vCPUs (Intel Xeon).", "r²SCAN+rVV10 single point with independent-particle optics (12 atoms, 100 k-points, 50-point k-mesh for the optics, 81 bands, k·p interpolation between the k-points): 14 s on 16 vCPUs (Intel Xeon).", "r²SCAN+rVV10 single point with independent-particle optics (12 atoms, 100 k-points, 1 k-point for the optics, 24 empty bands): 11 s on 16 vCPUs (Intel Xeon).", "Together these used 12 vCPU-minutes."]}}